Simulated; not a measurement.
{"formula": "LiRhGa2", "space_group": "Fm-3m", "property": "plasma frequency and Fermi velocity", "method": {"name": "r²SCAN", "program": "The DFT code and BoltzTraP2 26.3.1", "known_error": "In our tests on 28 metals, its plasma frequencies missed the measured ones by 13% in the median and were mostly too high, most of all in the magnets Fe and FeSn, at 1.7 and 2.6 times the measured."}, "notes": ["BoltzTraP2 interpolated the bands from 145 irreducible k-points. The sums over the Fermi surface are at 300 K, without spin–orbit coupling. The plasma frequency is Drude's, unscreened. All electrons are taken to have one mean free path λ, which isn't calculated. Correlations that make electrons heavier are left out."], "structure": {"cell": {"a": 6.007}, "sites": [["Li", "4a", 0, 0, 0], ["Rh", "4b", 0.5, 0.5, 0.5], ["Ga", "8c", 0.25, 0.25, 0.25]], "relaxed_in": "r²SCAN", "starting_structure": "a measured one from the Crystallography Open Database"}, "values": {"plasma_frequency_eV": 7.58, "rms_fermi_velocity_1e5_m_per_s": 9.31, "resistivity_times_mean_free_path_1e-16_ohm_m2": 8.17}, "ground_state": {"method": "r²SCAN", "program": "dft", "energy_above_hull_meV_per_atom": 0, "magnetic_order": "none"}, "run_times": {"this_property": ["r²SCAN single point with band energies, 3 runs (4 atoms, 9×9×9 k-mesh): from 5 s (bands at 56 k-points) to 7 s (bands at 145 k-points) on 4 vCPUs (AMD EPYC), summing to 18 s.", "BoltzTraP2, band interpolation and Boltzmann transport, 2 runs (4 atoms, 3 bands): 9 s (56 irreducible k-points) and 9 s (145 irreducible k-points) on 4 vCPUs (AMD EPYC).", "Together these used 2.4 vCPU-minutes."]}}